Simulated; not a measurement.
{"formula": "MgWO4", "space_group": "P2/c", "property": "point defect", "of": {"defect": "F on O's site", "site": ["O", "4g", 0.284, 0.3926, 0.0633]}, "method": {"name": "HSE06 supercell at one k-point, with the atoms held where r²SCAN left them after a search in PBEsol, and corrected for its size", "program": "VASP 6.6.1, with our DFT code for the band gap and the permittivities, and pydefect 0.10.1 for the correction", "known_error": "Twenty donors' levels were 0.13 eV from measured ones on average, but the eight deeper than 0.1 eV were 0.3 off and the worst 1.2."}, "notes": ["Charges from +1 to −1 were calculated, in a supercell of 96 atoms whose images lie 11.0 Å apart. There, at one mean-value k-point, away from Γ, VASP relaxed nine defect structures with PBEsol, and then, with r²SCAN, the best at each charge that the defect held. A relaxation stops, often at its first step in the second functional, once it is predicted to gain under 4 meV more in the first or 8 meV in the second, and that gain is counted. One that runs out of steps may have up to 50 meV left. The size correction (after Kumagai and Oba) uses a static permittivity of 10.9 to 18.2 by axis. Of two sites it is on the one that is lowest at a charge of +1, by 0.10 eV in PBEsol. Its other charges were started only there, and on another site its levels may differ.", "Only the nearest neighbours are listed, so longer bonds may be left out.", "In such a compound of W, HSE06's gap may be too wide as well as too narrow, and the levels' depths err with it.", "The remaining notes are on the crystal's structure and ground state.", "In a wide-gap oxide of Ti, V, Nb, Ta, Mo or W, the gap in r²SCAN is typically 0 to 15% below the measured edge of absorption, by our tests."], "caution": "Some of these results are doubtful; see the notes after them.", "structure": {"cell": {"a": 4.685, "b": 5.687, "c": 4.923, "beta": 90.5}, "sites": [["Mg", "2e", 0, 0.1713, 0.25], ["W", "2f", 0.5, 0.6827, 0.25], ["O", "4g", 0.243, 0.1229, 0.5995], ["O", "4g", 0.284, 0.3926, 0.0633]], "relaxed_in": "r²SCAN", "starting_structure": "a measured one from the Crystallography Open Database"}, "values": {"host_band_gap_eV": 4.85, "stable_charges": [1, 0], "further_charges_may_be_stable": true, "transition_levels": [{"charges": "+1/0", "above_valence_band_eV": 3.94, "below_conduction_band_eV": 0.9}]}, "ground_state": {"method": "r²SCAN", "program": "our DFT code", "energy_above_hull_meV_per_atom": 0, "magnetic_order": "none"}, "notes_on_the_results": {"notes": ["VASP then ran HSE06 on three of the defect's structures and on the perfect cell, with the atoms held. Those are the states that were stable in r²SCAN or might become so, and the hybrid hasn't tested any other charge. The valence-band top is the perfect cell's highest level, moved by r²SCAN's step from its k-point to the true top, and the gap of 4.8 eV is HSE06's by our DFT code. These values leave out spin–orbit coupling, which narrows the ground state's gap by 0.02 eV.", "As the Fermi level rises through the gap, the defect's charge goes from +1 to 0. (+1/0) lies 3.94 eV above the valence-band top and 0.90 eV below the conduction-band bottom. No negative state was found to be stable in the gap (but no starting structure put a second electron into the first one's distortion).", "Counting from the valence-band top, the study from r²SCAN's energies, in the same gap, has (+1/0) at 3.64 eV. That study's energy at a charge of 0 isn't plain r²SCAN's, whose self-interaction tends to spread a carrier. The trapped electron's energy is taken from its orbital, as calculated in the same structure without that carrier.", "At a charge of +1, it has 1 Mg at 2.04 Å, 2 W at 2.11 to 2.33 Å and 1 O at 2.48 Å, where O had 2 W at 1.90 to 2.14 Å, 1 Mg at 2.05 Å and 1 O at 2.45 Å. At a charge of 0, with one unpaired electron and 82% of the atoms' spin on one W, it has 1 Mg at 1.98 Å and 2 W at 2.18 to 2.28 Å, where O had 2 W at 1.90 to 2.14 Å and 1 Mg at 2.05 Å.", "With self-interaction taken out, the study in r²SCAN traps an electron 1.21 eV from the conduction-band bottom, at a charge of 0. Methods can differ by half an eV or more on such a carrier, even on one structure.", "At a charge of −1 the extra electrons spread widely from each of the search's usual starting structures that settled in PBEsol, whose conduction band lies too low. A DX centre isn't ruled out.", "The remaining notes are on the crystal's structure and ground state.", "Only estimates put some other structures of this formula higher, so one may still be lower. They rest partly on a stored DFT result in our DFT code's r²SCAN, and partly on a structure that a learned potential relaxed, and DFT didn't."]}, "run_times": {"this_property": ["Our DFT code, r²SCAN single point (12 atoms, 72 k-points): 5 s on 4 vCPUs (AMD EPYC).", "Our DFT code, HSE06 single point with band energies (12 atoms, 48 k-points, bands at 4 k-points): 36 s on 16 vCPUs (AMD EPYC).", "Our DFT code, r²SCAN single point with band energies (12 atoms, 160 k-points, bands at 4 k-points): 8 s on 4 vCPUs (AMD EPYC).", "Our DFT code, r²SCAN DFPT Γ-point phonons, permittivity and Born charges with their ground state (12 atoms, 72 k-points, further k-points of its own for the field's response): 18 s on 16 vCPUs (AMD EPYC).", "pydefect, finite-size charge corrections, 15 runs: 2 to 4 s each on 4 vCPUs (AMD EPYC), summing to 37 s.", "Its runs, timed or not, include those on the perfect crystal, and the semilocal search for the defect's structures."]}}